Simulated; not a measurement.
{"formula": "Ho2O2S", "space_group": "P-3m1", "property": "lattice thermal conductivity", "of": {"temperature_K": 300}, "method": {"name": "the phonons' Boltzmann equation with three-phonon, four-phonon and isotope scattering, and wave-like tunnelling between branches, on forces from r²SCAN", "program": "Our DFT code, phono3py 4.13 and FourPhonon 1.3, with our own scripts for the force constants", "known_error": "In our test of r²SCAN near 300 K on 44 crystals that are bonded in three dimensions, it lay typically 13% above single crystals' measured values and 50% above polycrystals', and one in ten was off by a factor of 2."}, "notes": ["The crystal is taken as perfectly ordered, and any mixing of its elements on one kind of site, as in a solid solution, would usually lower the conductivity, and greatly if their masses differ widely.", "The conductivity is a mean over directions, for the perfect lattice as it is at 0 K, whether or not that survives to this temperature.", "The force constants were fitted to the forces in 114 randomly displaced supercells, with Born charges found by perturbation theory in our DFT code with r²SCAN.", "The strongest bonds set the cubic forces' share, which says little of a loosely held atom.", "The carriers' medians are weighted by the heat that each mode carries, and that of the free path needn't be the product of the other two. These medians follow whichever modes still carry the heat, so more scattering can raise them.", "Branches are counted from the lowest at each wavevector.", "The phonons' mesh has 2,601 wavevectors, and a listed mode's share of the heat is that of all its equivalent wavevectors together. The modes nearest Γ also stand for the longer waves that the mesh misses, so their shares, and those of the lowest frequencies, depend on the mesh.", "Tunnelling between branches is in the conductivity, and is left out of the shares of the heat and of the medians.", "The grains' walls are taken to scatter every phonon. The values by axis within one grain have the bulk crystal's tunnelling.", "The 4f levels of Ho, which scatter phonons and hold heat in a real crystal, are left out.", "Wavevectors q are in the reciprocal axes of the conventional cell.", "Our tests of these vibrations against measurement had no crystal with a partly filled 4f shell in the core.", "The remaining notes are on the crystal's structure and ground state.", "Ho is calculated as trivalent, with its 4f electrons held in the core, so their moment and levels are left out. Its PAW file is pslibrary's, regenerated with an added f projector that was set by agreement with VASP.", "The gap in r²SCAN is usually too narrow, but the 4f levels that are left out, above all Pr's and Tb's, can really lie inside a wide gap, and make the real one narrower still."], "caution": "The crystal's structure or ground state is in some doubt; see the notes after the results.", "structure": {"cell": {"a": 3.761, "c": 6.551}, "sites": [["Ho", "2d", "1/3", "2/3", 0.2834], ["O", "2d", "1/3", "2/3", 0.6289], ["S", "1a", 0, 0, 0]], "relaxed_in": "r²SCAN", "starting_structure": "a calculated one from the Materials Project"}, "values": {"conductivity_W_per_m_K": 16, "conductivity_by_axis_W_per_m_K": {"a": 18, "b": 18, "c": 12}, "isotopically_pure_conductivity_W_per_m_K": 16, "conductivity_in_100_nm_grains_W_per_m_K": 8.9, "conductivity_by_axis_within_one_100_nm_grain_W_per_m_K": {"a": 11, "b": 11, "c": 5.1}, "frequency_below_which_heat_is_carried_in_100_nm_grains_cm-1": {"50%": 93, "90%": 185}, "percent_of_heat_by_the_lowest_three_branches_in_100_nm_grains": 70, "lattice_thermal_diffusivity_mm2_per_s": 7.4, "isochoric_heat_capacity_MJ_per_m3_K": 2.18, "heat_carriers": {"median_free_path_nm": 59, "median_speed_km_per_s": 2.6, "median_lifetime_ps": 23, "percent_of_heat_capacity_that_carries_half_the_heat": 2.0}, "frequency_below_which_heat_is_carried_cm-1": {"50%": 71, "90%": 148}, "percent_of_heat_by_frequency_cm-1": {"0 to 20": 3, "20 to 40": 20, "40 to 60": 16, "60 to 80": 16, "80 to 100": 17, "100 to 120": 11, "120 to 140": 6, "140 to 160": 3, "160 to 180": 2, "180 to 200": 1, "over 200": 5}, "percent_of_heat_by_branch": {"1": 27, "2": 24, "3": 31, "4": 6, "5": 6, "6": 2, "7 to 15": 5}, "modes_that_carry_the_most_heat": [{"branch": 3, "at": "q = (1/17, 0, 0)", "equivalent_wavevectors": 6, "frequency_cm-1": 32, "speed_km_per_s": 5.2, "lifetime_ps": 130, "percent_of_heat": 4.9}, {"branch": 3, "at": "q = (0, 0, 1/9)", "equivalent_wavevectors": 2, "frequency_cm-1": 29, "speed_km_per_s": 5.1, "lifetime_ps": 380, "percent_of_heat": 4.8}, {"branch": 3, "at": "q = (1/17, 0, 1/9)", "equivalent_wavevectors": 6, "frequency_cm-1": 44, "speed_km_per_s": 5.2, "lifetime_ps": 79, "percent_of_heat": 2.5}, {"branch": 1, "at": "q = (1/17, 0, 0)", "equivalent_wavevectors": 6, "frequency_cm-1": 17, "speed_km_per_s": 2.8, "lifetime_ps": 220, "percent_of_heat": 2.4}, {"branch": 1, "at": "q = (0, 1/17, 1/9)", "equivalent_wavevectors": 6, "frequency_cm-1": 25, "speed_km_per_s": 3.0, "lifetime_ps": 190, "percent_of_heat": 2.0}, {"branch": 3, "at": "q = (1/17, 1/17, 1/9)", "equivalent_wavevectors": 12, "frequency_cm-1": 62, "speed_km_per_s": 4.8, "lifetime_ps": 35, "percent_of_heat": 1.6}, {"branch": 2, "at": "q = (1/17, 0, 1/9)", "equivalent_wavevectors": 6, "frequency_cm-1": 25, "speed_km_per_s": 3.0, "lifetime_ps": 130, "percent_of_heat": 1.4}, {"branch": 3, "at": "q = (0, 1/17, 1/9)", "equivalent_wavevectors": 6, "frequency_cm-1": 43, "speed_km_per_s": 5.0, "lifetime_ps": 44, "percent_of_heat": 1.3}], "heat_capacity_weighted_anharmonic_linewidth_percent_of_frequency": 1.1, "cubic_forces_at_classical_thermal_displacements_percent_of_harmonic": 14, "four_phonon_percent_of_heat_carrying_phonons_scattering": 4, "tunnelling_percent_of_conductivity": 1}, "ground_state": {"method": "r²SCAN", "program": "our DFT code", "energy_above_hull_meV_per_atom": 0, "magnetic_order_without_4f_moments": "none"}, "notes_on_the_results": {"notes": ["The conductivity would be 5% higher without four-phonon scattering, and 3% lower in the relaxation-time approximation.", "Our own correction for the longest sound waves, which phono3py's mesh samples poorly, gives 9% of the conductivity.", "By the fitted force constants, the lowest optical mode at Γ is 107 cm⁻¹, moving the atoms mostly perpendicular to c, with 98% of its kinetic energy on Ho; and the lowest mode of the waves that double the cell, at A, is 63 cm⁻¹, moving the atoms mostly perpendicular to c, with 93% of its kinetic energy on Ho.", "A separate calculation of its harmonic spectrum, by frozen waves, found no imaginary mode at its own wavevectors.", "The remaining notes are on the crystal's structure and ground state.", "Learned potentials relaxed some other structures of this formula and put them higher, and DFT didn't calculate them, so one may still be lower."]}, "run_times": {"this_property": ["Drawing of randomly displaced supercells: 1 s on 4 vCPUs (AMD EPYC).", "Our DFT code, r²SCAN single point, 118 runs: from 8 s (20 atoms, 2×2×2 k-mesh) to 31 s (30 atoms, 18 k-points) on 4 vCPUs (AMD EPYC), summing to 27 min.", "Our DFT code, r²SCAN DFPT permittivity and Born charges with their ground state (5 atoms, 144 k-points, 144-point k-mesh for the field's response in a reduced basis, 400-point k-mesh for the sum of the electric susceptibility): 57 s on 4 vCPUs (AMD EPYC).", "phono3py and FourPhonon, phonon Boltzmann transport with three-phonon scattering and randomly sampled four-phonon processes, after a fit of force constants to given forces (5 atoms, 2,601 three-phonon q-points): 2.4 min on 16 vCPUs (Intel Xeon).", "Together these used 2.5 vCPU-hours."]}}